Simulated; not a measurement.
{"formula": "La6IrSe5", "space_group": "C2/m", "property": "Bader charges", "method": {"name": "r²SCAN+rVV10, with Bader's analysis of the density", "program": "our DFT code", "known_error": "In our tests on over 100 crystals, our DFT code's and VASP's mean charges of an element differed by 0.01 e in the median, and by about 0.3 e at most, in perchlorates, where our DFT code's match a calculation with all the electrons."}, "notes": ["A Bader charge is not an oxidation state: in a salt it's usually smaller, and in an alloy it also counts how the atoms share the space.", "Our own script averages the atoms' charges, and gives any maximum of the density on a bond between two like atoms of a non-metal or metalloid to those atoms.", "Electrons between the atoms, as in an electride, count as an atom's unless the density has a maximum there.", "The values leave out spin–orbit coupling."], "caution": "The crystal's structure or ground state is in some doubt; see the notes after the results.", "values": {"mean_charges_e": {"La": 1.57, "Ir": -2.24, "Se": -1.44}, "mean_basin_volumes_Å3": {"La": 23.0, "Ir": 35.7, "Se": 33.1}}, "structure": {"cell": {"a": 7.49, "b": 12.913, "c": 7.448, "beta": 109.58}, "sites": [["La", "4i", 0.2371, 0, 0.757], ["La", "8j", 0.2377, 0.1585, 0.2388], ["Ir", "2a", 0, 0, 0], ["Se", "2d", 0, 0.5, 0.5], ["Se", "4g", 0, 0.3341, 0], ["Se", "4h", 0, 0.1743, 0.5]], "relaxed_in": "r²SCAN+rVV10", "starting_structure": "a calculated one from the Alexandria database"}, "ground_state": {"method": "r²SCAN+rVV10", "program": "our DFT code", "energy_above_hull_meV_per_atom": 0, "magnetic_order": "ferromagnetic", "kind_of_order_is_decided_in_this_method": false}, "notes_on_the_results": {"notes": ["The remaining notes are on the crystal's structure and ground state.", "The magnetic order is undecided, since the lowest states are too close to rank with confidence. DFT often gives a metal weak moments that the real one lacks, so this one's may not be real."]}, "run_times": {"this_property": ["Our DFT code, r²SCAN+rVV10 single point with Bader charges (12 atoms, 288 k-points, spin-polarised): 1.7 min on 16 vCPUs (AMD EPYC)."]}}